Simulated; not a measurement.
{"formula": "Al2(B3O7)(OH)", "space_group": "Pnma", "property": "surface energy and band edges", "of": {"face": "(0 0 1)", "termination": "O, with 2 Al at 0.33 Å beneath it as cut"}, "method": {"name": "r²SCAN on a slab, with HSE06 for the band edges that are marked so", "program": "dft", "known_error": "In our tests on ten faces, ionisation energies were on average 0.4 eV off in HSE06 and 0.8 in r²SCAN, and up to 1.1 and 1.7 too low (MgO), and seven faces' affinities 0.3 and 0.4 eV off on average, and up to 0.9 and 1.2; the surface energy is untested."}, "notes": ["The band edges are the crystal's own, and leave out the face's states in the gap.", "The cut breaks 10.1 Al–O (1.84 to 1.88 Å) bonds per nm², for the two new faces together.", "The slab is bare and stoichiometric. A learned potential (PET-OMat) chose its cut and starting positions, from which r²SCAN relaxed it, with its middle held. A reconstruction may have been missed.", "The remaining notes are on the crystal's structure and ground state.", "The gap in r²SCAN is typically 20 to 30% too narrow, by our tests."], "caution": "Some of these results are doubtful; see the notes after them.", "structure": {"cell": {"a": 7.526, "b": 10.529, "c": 8.831}, "sites": [["Al", "8d", 0.0603, 0.1147, 0.067], ["H", "4c", 0.3255, 0.25, 0.3126], ["B", "4c", 0.2674, 0.25, 0.8356], ["B", "8d", 0.2442, 0.0187, 0.7964], ["O", "4c", 0.178, 0.25, 0.9699], ["O", "4c", 0.4252, 0.25, 0.3815], ["O", "8d", 0.1179, 0.007, 0.9104], ["O", "8d", 0.1858, 0.6386, 0.2659], ["O", "8d", 0.2055, 0.0824, 0.2168]], "relaxed_in": "r²SCAN", "starting_structure": "a measured one from the Crystallography Open Database", "slab": {"atoms": 168, "thickness_A": 26.5, "surface_cell": {"a": 7.53, "b": 10.53, "gamma": 90.0}}}, "values": {"surface_energy_J_per_m2": 0.98, "ionisation_energy_eV": 7.89, "electron_affinity_eV": 1.7, "ionisation_energy_hse06_eV": 8.74, "electron_affinity_hse06_eV": 1.48, "gap_at_face_eV": 4.74, "filled_surface_states_above_valence_top_eV": 1.27, "empty_surface_states_below_conduction_bottom_eV": 0.18, "tensile_surface_stress_averaged_over_directions_N_per_m": 0.8, "outer_atoms_move_out_from_slab_middle_A": {"O": -1.42}}, "ground_state": {"method": "r²SCAN", "program": "dft", "energy_above_hull_meV_per_atom": 1, "magnetic_order": "none"}, "notes_on_the_results": {"notes": ["Relaxing forms new B–O bonds of 1.33 Å.", "It moves O atoms by up to 4.0 Å, so the values are of a face that has rearranged, and may no longer end as it was cut.", "The gap is wider than any in our tests, so the band edges may be off by more than in those."]}, "run_times": {"this_property": ["The learned potential PET-OMat, first guess at the structure, which DFT may not use (56 atoms): 13 s on 4 vCPUs (AMD EPYC).", "The learned potential PET-OMat, screening and relaxations of candidate slabs, 4 runs: from 4.7 min (at most 128 atoms, 1 face) to 22 min (at most 200 atoms, 6 faces) on 16 vCPUs (AMD EPYC), summing to 51 min.", "r²SCAN relaxation in a fixed cell (112 atoms, 4 k-points, cell with vacuum, 7 steps): 1.7 min on 16 vCPUs (AMD EPYC).", "r²SCAN single point, 2 runs: 30 s (56 atoms, 24 k-points) and 2.0 min (112 atoms, 6 k-points, cell with vacuum) on 4 vCPUs.", "r²SCAN relaxation in a fixed cell, 5 runs (cell with vacuum): from 39 s (112 atoms, 6 k-points, 9 steps) to 2.4 min (168 atoms, 6 k-points, 7 steps) on 16 vCPUs, summing to 7.0 min.", "r²SCAN single point, 9 runs: from 14 s (112 atoms, 2 k-points, cell with vacuum) to 46 s (168 atoms, 6 k-points, cell with vacuum) on 16 vCPUs, summing to 4.1 min.", "r²SCAN single point (56 atoms, 18 k-points): 39 s on 4 vCPUs (Intel Xeon).", "r²SCAN single point with band energies, 3 runs (168 atoms, 6 k-points, bands at 14 k-points, cell with vacuum): 55 s to 2.4 min each on 16 vCPUs, summing to 4.5 min.", "r²SCAN single point with band energies, 2 runs (56 atoms, bands at 1 k-point): 36 s (8 k-points) and 40 s (12 k-points) on 4 vCPUs (Intel Xeon).", "HSE06 single point with band energies (56 atoms, 8 k-points, bands at 1 k-point): 32 s on 16 vCPUs (Intel Xeon).", "HSE06 single point, 3 runs (112 atoms, cell with vacuum): from 57 s (2 k-points) to 3.3 min (4 k-points) on 16 vCPUs, summing to 6.3 min.", "Together these used 20 vCPU-hours.", "These runs were for 3 cuts of its faces together."]}}